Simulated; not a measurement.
{"formula": "MnCr2SbO8", "space_group": "Cmmm", "property": "optical response and colour of a metal", "method": {"name": "r²SCAN+U (U = 1.7 eV on Mn and 1 eV on Cr)", "program": "dft", "known_error": "In our tests on 21 metals, its reflectance near 633 nm missed the measured one by 4 percentage points in the median, but by 19 to 28 in copper, TiN and AuAl₂, and in an earlier test by 38 in VN."}, "notes": ["The spectrum is that of independent particles, without local fields or spin–orbit coupling. The free electrons' damping isn't calculated, but taken as 0.1 eV. The transitions between bands are smeared by 0.1 eV, and their lifetimes, which would smooth peaks and dips, are left out.", "A reflectance is a flat surface's at normal incidence, and the colour is that of its mirror reflection in daylight. They and ε are means over polarisations. The film is free-standing and has that mean ε, and the sunlight is AM1.5G. The sphere is far smaller than the wavelength, and a value for a range is a mean over photon energy.", "These are the figures of the magnetic order that is given, and can change much with that order. The plasma energy and colour can be far off if the moments are false.", "The lowest plasmon is taken as the first energy at which ε₁ rises through zero with an ε₂ under 2, or under 5 if that zero is sharp. The strongest peak of energy loss can lie far higher.", "The remaining notes are on the crystal's structure and ground state.", "r²SCAN+U can choose the wrong magnetic order, or give one to a crystal that really has none."], "caution": "The crystal's structure or ground state is in some doubt; see the notes after the results.", "structure": {"cell": {"a": 6.327, "b": 6.399, "c": 5.967}, "sites": [["Mn", "2a", 0, 0, 0], ["Cr", "4l", 0, 0.5, 0.2414], ["Sb", "2d", 0, 0, 0.5], ["O", "4g", 0.3016, 0, 0], ["O", "4h", 0.3088, 0, 0.5], ["O", "8n", 0, 0.1946, 0.2406]], "relaxed_in": "r²SCAN+U (U = 1.7 eV on Mn and 1 eV on Cr)", "starting_structure": "a calculated one from the Alexandria database"}, "values": {"unscreened_plasma_energy_of_free_electrons_eV": 1.04, "least_unscreened_plasma_energy_over_polarisations_eV": 0.63, "polarisation_of_plasmon_and_onset": "along b", "lowest_plasmon_eV": 0.75, "interband_onset_eV": null, "width_of_clear_window_above_plasmon_eV": 0.0, "reflectance_percent": {"450 nm": 23, "550 nm": 20, "633 nm": 18, "650 nm": 17}, "permittivity_at_633_nm": {"ε1": 5.9, "ε2": 0.73}, "interband_ε2": {"0.5 eV": 9.6, "0.75 eV": 4.2, "1 eV": 2.7, "1.25 eV": 1.8, "1.5 eV": 1.2, "2 eV": 0.74, "3 eV": 3.2, "5 eV": 5.2}, "colour_CIELAB": {"L*": 52, "a*": -2, "b*": -6, "C*": 7}, "sunlight_absorbed_by_an_opaque_piece_percent": 80, "daylight_through_a_10_nm_film_percent": 83, "width_of_hyperbolic_range_eV": 0.0, "absorption_of_a_small_sphere_in_water_um2_per_um3": {"400 to 700 nm": 4.2, "700 to 1350 nm": 4.0}, "mean_interband_ε2_from_800_to_2500_nm": 3.1}, "ground_state": {"method": "r²SCAN+U", "program": "dft", "energy_above_hull_meV_per_atom": 19, "magnetic_order": "ferrimagnetic", "kind_of_order_is_decided_in_this_method": false}, "notes_on_the_results": {"notes": ["The free electrons' plasma energy is 1.04 eV (0.6 along a, 1.3 along b and 1.0 along c). The plasmon is given for light polarised along b, where the crystal conducts best. With the transitions between bands, the lowest plasmon lies at 0.75 eV, where that polarisation's ε₁ rises through zero and ε₂, with the free electrons' part, is 2.0. By axis, the lowest plasmons are: none under 8 eV (a zero at 0.60 eV is too damped) along a, 0.75 eV along b and none under 8 eV (a zero at 0.18 eV is too damped) along c.", "Up to 8 eV, the mean ε₂ of the transitions between bands has a local peak of 7.0 at 5.4 eV. For light polarised along b, the ε₂ of the transitions between bands is already over 1 at 0.3 eV, the lowest energy that is looked at, so no onset is given. But it falls under 1 higher up. Counting only energies below 5 eV, it stays there longest from 1.03 eV, and that stretch ends at 2.54 eV. It is over 1 at the plasmon, so no clear window, in which it would stay under 1, opens there.", "Between 0.5 and 5 eV, a small sphere of it in water absorbs with its most prominent peak at 0.60 eV, where its cross-section for each volume is 13 μm² per μm³ and ε is −3.4 + 2.7i for the polarisation that absorbs most. By 5 eV that cross-section has risen further, to 23. The sphere's plasmon needs ε₁ near −3.5 and a small ε₂.", "From 6.92 eV to 7.48 eV, ε₁ is negative for one polarisation and positive for another, and that is the widest of several such stretches. But to count as hyperbolic it has to be larger in size than ε₂ in both, and no such range is 0.05 eV wide. Within that stretch it comes nearest at 7.12 eV, where ε is 0.63 + 4.5i along a, 0.48 + 3.7i along b and −0.63 + 6.3i along c.", "The remaining notes are on the crystal's structure and ground state.", "The magnetic order is undecided, since the lowest states are too close to rank with confidence.", "The ground state's Fermi level lies about 0.7 eV below a gap of about 0.4 eV, with 1 hole between them for every 12 atoms.", "The crystal comes out as a metal with its U, which suits insulators: a U favours moments, and an order of charges or orbitals that would open a gap can be missed."]}, "run_times": {"this_property": ["r²SCAN+U single point with independent-particle optics (12 atoms, 768 k-points, 384-point k-mesh for the optics, 112 bands, k·p interpolation between the k-points, spin-polarised): 52 s on 16 vCPUs (AMD EPYC)."]}}